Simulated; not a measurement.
{"formula": "BaNb2F12", "space_group": "P1", "property": "dielectric response", "method": {"name": "r²SCAN perturbation theory, at 0 K", "program": "dft", "known_error": "In our tests against measurements, in r²SCAN, electronic permittivities under 5, in transition metals' compounds, were typically 10% off (4 crystals), and static ones under 20 were 4% off (85, mostly measured at room temperature)."}, "notes": ["The indices and the reflectance, at normal incidence, hold well below the gap and above the vibrations, and the polarisability is by Clausius and Mossotti's relation. A single permittivity is a mean over directions, and the single index and the reflectance follow from the mean electronic permittivity. The principal indices are listed lowest first, and the birefringence is their spread.", "Tensors have x along a and y in the plane of a and b, and a Born tensor is that of the atom at its site's listed position, with a row for each direction of the field. An element's sites are numbered in the structure's order.", "The listed frequencies are harmonic, at Γ and transverse, with each degenerate set given once. Stability away from Γ wasn't calculated.", "The static permittivity is for a cell that keeps its shape, so it leaves out any part from a piezoelectric strain.", "The remaining notes are on the crystal's structure and ground state.", "The gap of a halide in r²SCAN is typically 25 to 35% too narrow, by our tests."], "caution": "The crystal's structure or ground state is in some doubt; see the notes after the results.", "structure": {"cell": {"a": 5.683, "b": 5.68, "c": 8.769, "alpha": 79.09, "beta": 85.63, "gamma": 62.79}, "sites": [["Ba", "1a", 0, 0, 0], ["Nb", "1a", 0.3573, 0.2681, 0.2209], ["Nb", "1a", 0.3333, 0.4605, 0.6364], ["F", "1a", 0.0032, 0.7093, 0.5547], ["F", "1a", 0.124, 0.1261, 0.2978], ["F", "1a", 0.2249, 0.6231, 0.261], ["F", "1a", 0.6496, 0.1953, 0.751], ["F", "1a", 0.4478, 1.0128, 0.0743], ["F", "1a", 0.279, 0.6889, 0.7812], ["F", "1a", 0.3731, 0.2385, 0.4745], ["F", "1a", 0.547, 0.4095, 0.0618], ["F", "1a", 0.5361, 0.5908, 0.5058], ["F", "1a", 0.7065, 0.0223, 0.2833], ["F", "1a", 1.1684, 0.2578, 0.7583], ["F", "1a", 1.0705, 0.4709, 0.0599]], "relaxed_in": "r²SCAN", "starting_structure": "a calculated one from the Open Quantum Materials Database"}, "values": {"static_permittivity": 6.45, "electronic_permittivity": 2.2, "ionic_permittivity": 4.26, "refractive_index": 1.48, "principal_refractive_indices": [1.47, 1.481, 1.495], "birefringence": 0.025, "reflectance_below_the_gap": 0.038, "electronic_polarisability_Å3_per_formula_unit": 16.8, "static_permittivity_tensor": [[5.65, 0.38, 0.61], [0.38, 5.85, 1.34], [0.61, 1.34, 7.87]], "electronic_permittivity_tensor": [[2.19, -0.01, 0.01], [-0.01, 2.18, 0.02], [0.01, 0.02, 2.23]], "born_charges_e": [{"site": "Ba", "mean": 2.77, "tensor": [[2.79, -0.09, -0.03], [-0.09, 2.78, -0.06], [-0.06, 0.02, 2.73]]}, {"site": "Nb1", "mean": 4.87, "tensor": [[4.81, 0.05, 0.07], [-0.07, 4.83, 0.33], [0, 0.08, 4.98]]}, {"site": "Nb2", "mean": 5.06, "tensor": [[4.85, -0.05, 0.05], [0.08, 4.73, 0.14], [0.21, 0.3, 5.6]]}, {"site": "F1", "mean": -0.91, "tensor": [[-1.07, 0.53, -0.31], [0.53, -0.95, 0.22], [-0.4, 0.31, -0.72]]}, {"site": "F2", "mean": -0.98, "tensor": [[-1.51, -0.43, 0.25], [-0.46, -0.66, 0.08], [0.31, 0.09, -0.76]]}, {"site": "F3", "mean": -1.01, "tensor": [[-0.44, -0.09, -0.06], [-0.08, -1.8, -0.01], [-0.08, -0.09, -0.79]]}, {"site": "F4", "mean": -1.14, "tensor": [[-1.23, 0.61, -0.64], [0.56, -1.01, 0.47], [-0.63, 0.49, -1.19]]}, {"site": "F5", "mean": -1.06, "tensor": [[-1.02, -0.22, -0.19], [-0.18, -1.21, -0.57], [-0.16, -0.5, -0.96]]}, {"site": "F6", "mean": -1.11, "tensor": [[-0.5, -0.16, -0.13], [-0.13, -1.44, -0.83], [-0.14, -0.92, -1.39]]}, {"site": "F7", "mean": -1.28, "tensor": [[-0.51, -0.19, -0.3], [-0.23, -1.02, -0.85], [-0.36, -0.9, -2.31]]}, {"site": "F8", "mean": -1.07, "tensor": [[-1.3, 0.06, 0.62], [0.08, -0.83, 0.06], [0.54, 0.07, -1.07]]}, {"site": "F9", "mean": -0.92, "tensor": [[-1.19, -0.24, 0.56], [-0.28, -0.55, 0.18], [0.57, 0.15, -1.02]]}, {"site": "F10", "mean": -0.99, "tensor": [[-1.29, 0.63, -0.12], [0.65, -0.97, 0.07], [-0.13, 0.16, -0.73]]}, {"site": "F11", "mean": -1.15, "tensor": [[-1.36, -0.53, 0.7], [-0.5, -0.8, 0.4], [0.75, 0.42, -1.3]]}, {"site": "F12", "mean": -1.06, "tensor": [[-1.03, 0.12, -0.47], [0.13, -1.11, 0.37], [-0.41, 0.33, -1.06]]}], "infrared_active_frequencies_cm-1": [41, 52, 57, 63, 77, 87, 91, 97, 108, 113, 115, 123, 128, 137, 165, 198, 203, 217, 237, 238, 263, 269, 274, 279, 282, 294, 320, 330, 358, 373, 442, 460, 471, 520, 545, 571, 622, 643, 650, 670, 675, 707], "permittivity_that_each_adds": [0.01, 0.11, 0.15, 0.09, 0.26, 0.19, 0.35, 0.22, 0.08, 0.36, 0.55, 0.07, 0.06, 0.13, 0.12, 0.01, 0.04, 0.28, 0.05, 0.01, 0.07, 0.04, 0.08, 0.02, 0.05, 0.02, 0.03, 0.03, 0.04, 0.02, 0.02, 0.03, 0.14, 0.07, 0.1, 0.08, 0.1, 0.08, 0.04, 0.01, 0.05, 0.02], "other_optical_frequencies_cm-1": [], "highest_polar_longitudinal_frequency_cm-1": 730}, "ground_state": {"method": "r²SCAN", "program": "dft", "energy_above_hull_meV_per_atom": 26, "magnetic_order": "none"}, "notes_on_the_results": {"notes": ["Of the 4.26 that the ions add to the mean permittivity, 0.55 comes from the vibration at 115 cm⁻¹ (kinetic energy 56% F and 41% Ba), 0.36 from that at 113 cm⁻¹ (46% F and 44% Ba) and 0.35 from that at 91 cm⁻¹ (61% F, 28% Ba and 11% Nb). The lowest vibration that adds 0.1 or more is at 52 cm⁻¹ (64% F and 29% Nb), and adds 0.11. The polar vibrations' mean frequency, weighted by what each adds and taken over inverse squares, is 109 cm⁻¹.", "The lowest optical vibration's kinetic energy is 95% F, and the highest one's 92% F.", "The remaining notes are on the crystal's structure and ground state.", "The crystal's relaxation moved far from the starting structure."]}, "run_times": {"this_property": ["r²SCAN DFPT Γ-point phonons, permittivity and Born charges with their ground state (15 atoms, 40 k-points, further k-points of its own for the field's response): 44 s on 16 vCPUs (Intel Xeon)."]}}